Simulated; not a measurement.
{"formula": "GaCr5Se8", "space_group": "C2/m", "property": "magnetic ground state among collinear orders", "method": {"name": "r²SCAN", "program": "dft", "known_error": "On insulators without a U in our tests, it told rightly whether a magnet has a net moment or is an antiferromagnet in 124 of 135, missed measured ordered moments by 0.4 μB on average, and gave an order to 9 of 22 that really have none. Its competing phases and elements may have used any of our builds. Put on one zero, their energies agreed within 0.13 meV per atom in nine of ten, but about one magnetic run in fifty ended in another state."}, "notes": ["The moments are spins alone, and a site's is that within a sphere whose radius is about 0.4 of its atom's shortest bond.", "A label such as Cr1 counts that element's sites, in the structure's order."], "caution": "Some of these results are doubtful; see the notes after them.", "values": {"magnetic_order": "ferromagnetic", "kind_of_order_is_decided_in_this_method": true, "net_moment_μB_per_formula_unit": 15.0, "magnetisation_T": 0.58, "site_moments_μB": {"Cr1": 2.88, "Cr2": 2.96, "Cr3": 2.92, "Se1": -0.11, "Se2": -0.09, "Se3": -0.14, "Se4": -0.12}, "list_of_orders": [{"order": "parallel spins", "energy_meV_per_magnetic_atom": 0}, {"order": "spins opposed in all of the Cr2–Cr3 pairs at 3.16 Å, none of the Cr3–Cr3 pairs at 3.52 Å, none of the Cr1–Cr2 pairs at 3.57 Å, all of the Cr2–Cr2 pairs at 3.90 Å, all of the Cr1–Cr3 pairs at 4.58 Å and all of the Cr2–Cr3 pairs at 4.83 Å", "energy_meV_per_magnetic_atom": 9.7}, {"order": "spins opposed in none of the Cr2–Cr3 pairs at 3.16 Å, none of the Cr3–Cr3 pairs at 3.52 Å, none of the Cr1–Cr2 pairs at 3.57 Å, all of the Cr2–Cr2 pairs at 3.90 Å, none of the Cr1–Cr3 pairs at 4.58 Å and none of the Cr2–Cr3 pairs at 4.83 Å", "energy_meV_per_magnetic_atom": 11.1}]}, "structure": {"cell": {"a": 19.004, "b": 3.655, "c": 8.99, "beta": 105.99}, "sites": [["Ga", "2a", 0, 0, 0], ["Cr", "2d", 0, 0.5, 0.5], ["Cr", "4i", 0.1564, 0, 0.4683], ["Cr", "4i", 0.2043, 0, 0.8341], ["Se", "4i", 0.0769, 0, 0.6493], ["Se", "4i", 0.2628, 0, 0.3461], ["Se", "4i", 0.3305, 0, 0.0107], ["Se", "4i", 0.42, 0, 0.6868]], "relaxed_in": "r²SCAN", "starting_structure": "a guess, made by putting other elements into another crystal's structure, and relaxing or resizing it with learned potentials"}, "ground_state": {"method": "r²SCAN", "program": "dft", "energy_above_hull_meV_per_atom": 69}, "notes_on_the_results": {"notes": ["By their coarse meshes of k-points, the list's energies can be several meV off.", "Another structure of this formula, one from Alexandria in space group F-43m, lies 63 meV per atom below the crystal.", "This is the lowest state found from 29 collinear starts. The list's distances and energies, per Cr, are from rougher runs with fewer k-points, on the structure relaxed from parallel spins. With the two compared states relaxed and with the full k-points, the best other state lies 5.5 meV per Cr higher. The gap depends on the magnetic order: on the k-points of the final runs in r²SCAN, an order with opposed spins at +5.5 meV per Cr has a gap about 0.3 eV wider than the given order's. The list leaves out further states, from +12.8 up.", "Without a U, the gap in r²SCAN of a compound with moments on an open d shell can be several times too narrow."]}}